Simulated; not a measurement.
{"formula": "La2Mo2O7", "space_group": "Pnnm", "property": "a calculation that gave no result", "of": {"calculation": "a search for hops corrected by DFT", "settings": {"ion": "La", "by": "vacancy", "directions": 1}}, "method": {"name": "a search for hops corrected by DFT, for the crystal as relaxed in r²SCAN+U (U = 2.7 eV on Mo)", "program": "UPET 0.3.1, and the DFT code"}, "notes": ["The remaining notes are on the crystal's structure and ground state.", "A real form can lie above another if it is made at high pressure or temperature. DFT can also misrank two forms, as r²SCAN puts rutile above anatase, and hcp Co above bcc.", "The gap in r²SCAN+U may be too narrow, but a U on Mo or W can also open a gap in a crystal that is really a metal.", "r²SCAN+U can choose the wrong magnetic order, or give one to a crystal that really has none."], "caution": "Some of these results are doubtful; see the notes after them.", "structure": {"cell": {"a": 6.041, "b": 12.414, "c": 3.929}, "sites": [["La", "4g", 0.3973, 0.3445, 0], ["Mo", "4g", 0.311, 0.0534, 0], ["O", "2a", 0, 0, 0], ["O", "4g", 0.1459, 0.201, 0], ["O", "4g", 0.2295, 0.5438, 0], ["O", "4g", 0.3882, 0.884, 0]], "relaxed_in": "r²SCAN+U (U = 2.7 eV on Mo)", "starting_structure": "a measured one from the Crystallography Open Database"}, "ground_state": {"method": "r²SCAN+U", "program": "dft", "energy_above_hull_meV_per_atom": 67, "magnetic_order": "antiferromagnetic"}, "notes_on_the_results": {"notes": ["Those differ slightly, which adds to the error of any difference between the runs, and can by itself fail a check.", "No barrier is given for La by vacancies, since DFT didn't settle the saddle in 10 steps from the learned potential's structure. The search ran in the learned potential PET-OMat, in a supercell of 88 atoms that repeats every 9.9 Å, with the crystal's lattice held. The vacancy is made by removing La³⁺, against a uniform background charge. A real vacancy may take a lower charge than that. In PET-OMat the perfect supercell is slightly unstable: relaxed from small random shifts, its atoms end up to 0.42 Å from their sites, and its energy falls by 2.1 meV per atom, or 0.19 eV in all. The hops are those of the distorted supercell, with one of each kind standing for the rest. Energies are counted from the vacancy's lowest form, and the potential's values, in the same supercell, are in brackets. Those values and all of the potential's other figures below come from structures that the potential relaxed and DFT didn't. The hop calculated in r²SCAN+U is one of 3.93 Å along c, with its saddle at 4.27 eV (1.38). DFT's steps broke off before they had settled the saddle at 4.27 eV, so that energy is only the last step's, and is no result. The potential's own energies, on structures that it relaxed and DFT didn't, give 1.38 eV in this supercell. Taken as they stand, DFT's give a path along c at 4.27 eV. That figure comes from a run that broke down, so it is no result. The potential's own figures are also in doubt, since the vacancy's forms shift against each other by 0.31 eV between supercells of 88 and 264 atoms. Within one search, any second potential only recalculates the energies, with no atom moved, and its figures aren't given here.", "The remaining notes are on the crystal's structure and ground state.", "The crystal lies 67 meV per atom above another structure of this formula, one built by analogy with a form of Sm₂Mo₂O₇, in space group I4_1/a.", "A U works against bonds between atoms of Mo or W, and favours moments in their place: in our tests with r²SCAN, it removed the pairs of MoO₂'s measured structure, and took the real La₂Mo₂O₇ from 9 to 67 meV per atom above the hull. This crystal has such bonds, so its energy above the hull is probably too high. Here such atoms have moments and lie near enough to bond, so those moments, the structure and any gap may be false."]}, "run_times": {"this_calculation": ["The learned potential PET-OMat, relaxations and nudged elastic bands for a vacancy's hops, then single points of the smaller cell in MACE-MPA-0 (87 atoms, at least 2 paths, minima and saddles relaxed again with 263 atoms): 5.5 min on 16 vCPUs (AMD EPYC).", "The learned potential PET-OMat, finite-difference Hessian to precondition DFT's steps, 2 runs (87 atoms): 53 to 55 s each on 4 vCPUs (AMD EPYC).", "r²SCAN+U single point, 16 runs (87 atoms, 1 k-point, spin-polarised, charged cell): 28 to 86 s each on 16 vCPUs (AMD EPYC), summing to 12 min.", "r²SCAN+U single point (87 atoms, 1 k-point, spin-polarised, charged cell): 13 min on 16 vCPUs (AMD EPYC).", "Together these used 8.3 vCPU-hours."]}}